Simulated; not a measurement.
{"formula": "FrBiS2", "space_group": "R-3m", "property": "effective masses", "method": {"name": "r²SCAN+rVV10 without spin–orbit coupling or phonons, as the bare bands' conductivity masses, averaged over each edge's carriers at 300 K", "program": "The DFT code and BoltzTraP2 26.3.1", "known_error": "Without spin–orbit coupling, masses in compounds of Tl, Pb, Bi, Po or At can be far off, and in our tests on two lead chalcogenides were about four times the measured ones or more."}, "notes": ["A carrier's mass is the harmonic mean over directions.", "The distance to the next band is the least at one k-point, among the states within 0.1 eV of the edge.", "Spin–orbit coupling on its heavy atoms can change the masses markedly.", "Coordinates of k are in the reciprocal axes of the conventional cell.", "The remaining notes are on the crystal's structure and ground state.", "Nearly all the compounds of Fr from which the hull is built are copies of like elements' compounds, so a missing competing phase is likelier than usual.", "Without spin–orbit coupling, the gap in r²SCAN+rVV10 of a compound of Pb, Bi or Po can be far wider than the real one, as it is in PbTe and Bi₂Te₃.", "With spin–orbit coupling a gap in r²SCAN+rVV10 is usually too narrow, so it needn't be nearer the real one than the gap without."], "structure": {"cell": {"a": 4.17, "c": 24.609}, "sites": [["Fr", "3a", 0, 0, 0], ["Bi", "3b", 0, 0, 0.5], ["S", "6c", 0, 0, 0.2293]], "relaxed_in": "r²SCAN+rVV10", "starting_structure": "a guess, made by putting other elements into another crystal's structure, with its cell estimated from like compounds, by learned potentials and a fit to DFT's volumes"}, "values": {"electron_mass_mₑ": 0.27, "electron_masses_by_direction_mₑ": {"in the ab plane": 0.19, "along c": 1.2}, "electron_density_of_states_mass_mₑ": 0.34, "effective_density_of_conduction_states_at_300_K_per_cm3": 4.9e+18, "conduction_bottom_at": "zone-boundary point k = (0, 0, 1.5)", "distance_to_the_next_conduction_band_eV": 1.46, "hole_mass_mₑ": 0.98, "hole_masses_by_direction_mₑ": {"in the ab plane": 0.83, "along c": 1.6}, "hole_density_of_states_mass_mₑ": 4.2, "effective_density_of_valence_states_at_300_K_per_cm3": 2.2e+20, "valence_top_at": "near k = (0.26, 0.26, 1.5)", "distance_to_the_next_valence_band_eV": 0.65}, "ground_state": {"method": "r²SCAN+rVV10", "program": "dft", "energy_above_hull_meV_per_atom": 0, "magnetic_order": "none"}, "run_times": {"this_property": ["r²SCAN+rVV10 single point with band energies, 5 runs (4 atoms, 100 k-points): from 10 s (bands at 1 k-point) to 32 s (bands at 281 k-points) on 4 vCPUs (Intel Xeon), summing to 1.9 min.", "r²SCAN+rVV10 single point with band energies, 2 runs (4 atoms, 100 k-points, bands at 320 k-points): 5 to 12 s each on 16 vCPUs.", "BoltzTraP2, band interpolation and Boltzmann transport (4 atoms, 2 bands, 806 irreducible k-points): 29 s on 4 vCPUs (AMD EPYC).", "Together these used 14 vCPU-minutes."]}}